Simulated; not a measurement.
{"formula": "Na3PuCl8", "space_group": "P2", "property": "orbital make-up of the electronic states", "method": {"name": "r²SCAN+U (U = 1 eV on Pu), with Löwdin's projections of the states", "program": "dft", "known_error": "We haven't tested it with a U on an f shell, and without a U another choice of orbitals often changes a share by 10 to 60% of itself, and typically moves a centre by 0.1 eV, or by 0.3 for an early metal's d and 0.7 for a metal's p."}, "notes": ["The DFT code projects the states on free atoms' orbitals, made orthogonal by Löwdin's method, and our own script averages over energy, so counts and shares are approximate.", "A shell's centre is the mean energy of the middle 80% of its filled states, over all its element's atoms, and its marks are the means around their 10% and 90% points. Its count includes its share of the bonds, so a formally empty shell has one too.", "Energies are from the valence-band top, and states are counted down to −12 eV, or −17 for Pu 6d and Cl 3p. A shell may have gaps between its marks, so its centre is a mean and needn't be a level. Weight in a distant band can pull a mark far out, and the centre too.", "The U lowers the filled states of the shell that it acts on and raises the empty ones, so these figures depend on its size.", "In reality the 5f states of Pu are much changed by spin–orbit coupling and by correlation, which are left out, so their figures are only a rough guide.", "The shares of the highest filled and the lowest empty state are means over any states that are degenerate with them. Those within 0.3 eV can differ, since a flatter band nearby can outweigh that state.", "The rest of the states lies in shells that aren't named, such as most elements' outer s, or in no orbital, as between the atoms. Most metals' empty p shells aren't projected on, so their neighbours' counts and shares take in part of that weight.", "The d shell of Pu is wide enough to take in part of the neighbours' states, so its weight in the filled states can be too high.", "The remaining notes are on the crystal's structure and ground state.", "With spin–orbit coupling a gap in r²SCAN+U is usually too narrow, so it needn't be nearer the real one than the gap without.", "r²SCAN+U can choose the wrong magnetic order, or give one to a crystal that really has none."], "caution": "The crystal's structure or ground state is in some doubt; see the notes after the results.", "structure": {"cell": {"a": 6.854, "b": 8.214, "c": 7.184, "beta": 117.32}, "sites": [["Na", "1a", 0, 0, 0], ["Na", "1b", 0, 0.2516, 0.5], ["Na", "1c", 0.5, 0.7422, 0], ["Pu", "1a", 0, 0.4948, 0], ["Cl", "2e", 0.2147, 0.5017, 0.7797], ["Cl", "2e", 0.2297, 0.2661, 0.2646], ["Cl", "2e", 0.2573, 0.7268, 0.2321], ["Cl", "2e", 0.3017, 0.0318, 0.8347]], "relaxed_in": "r²SCAN+U (U = 1 eV on Pu)", "starting_structure": "a calculated one from the Alexandria database"}, "values": {"filled_shells": {"Pu 6d": {"electrons_per_atom": 2.2, "centre_eV": null, "lower_mark_eV": null, "upper_mark_eV": -1.5}, "Pu 5f": {"electrons_per_atom": 4.8, "centre_eV": -1.42, "lower_mark_eV": -2.1, "upper_mark_eV": -0.2}, "Cl 3p": {"electrons_per_atom": 5.4, "centre_eV": -1.24, "lower_mark_eV": -2.3, "upper_mark_eV": -0.4}}, "shares_within_0.3_eV_of_the_valence_band_top_percent": {"Cl 3p": 80, "Pu 5f": 19, "the rest": 2}, "shares_within_0.3_eV_of_the_conduction_band_bottom_percent": {"Cl 3p": 96, "the rest": 4}, "shares_of_the_highest_filled_state_percent": {"Cl 3p": 62, "Pu 5f": 36, "the rest": 1}, "shares_of_the_lowest_empty_state_percent": {"Cl 3p": 95, "the rest": 5}}, "ground_state": {"method": "r²SCAN+U", "program": "dft", "energy_above_hull_meV_per_atom": 83, "magnetic_order": "antiferromagnetic"}, "notes_on_the_results": {"notes": ["Part of Pu 6d lies far down, among the s bands, which pull its lower mark down to −13.6 eV, and can pull its centre too, which comes out at −4.63 eV, so neither is given as a value.", "The remaining notes are on the crystal's structure and ground state.", "The crystal's relaxation began in space group C222 with 12 atoms in the primitive cell, and didn't keep that symmetry.", "The ground state's moments on plutonium are the spins alone, without the orbital moments that spin–orbit coupling brings. The real moments on plutonium, and their order, may be quite different, or they may vanish.", "The electrons with a U may settle in several states, and this is the lowest that a search found in this cell. An order of f orbitals can distort a crystal far more here than it really does."]}, "run_times": {"this_property": ["r²SCAN+U single point with density of states (24 atoms, 36 k-points, 280-point k-mesh for the density of states, spin-polarised): 3.9 min on 16 vCPUs (Intel Xeon)."]}}